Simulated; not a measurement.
{"formula": "Ag2CdGeTeSe3", "space_group": "Cm", "property": "second-order optical susceptibility", "method": {"name": "r²SCAN perturbation theory to third order, for the electrons at low frequency with the ions held, on the structure from r²SCAN+rVV10", "program": "The DFT code, with our own scripts for the figures over directions", "known_error": "The error of these figures isn't known, since our tests against measurement counted no such run."}, "notes": ["The response has local fields but no excitons, and keeps r²SCAN's own gap, which is about 0.2 eV on its k-mesh, though a mesh can miss the band edges.", "The values leave out spin–orbit coupling.", "The remaining notes are on the crystal's structure and ground state.", "r²SCAN+rVV10 puts Cu's and Ag's filled d levels too high, so such a compound's gap is typically 0.6 to 1.1 eV too narrow, and can close."], "caution": "Some of these results are doubtful; see the notes after them.", "structure": {"cell": {"a": 8.529, "b": 8.358, "c": 7.38, "beta": 124.12}, "sites": [["Ag", "4b", 0, 0.2287, 0], ["Cd", "2a", 0.4705, 0, 0.4801], ["Ge", "2a", 0.9653, 0, 0.4816], ["Te", "2a", 0.3313, 0, 0.7476], ["Se", "2a", 0.8499, 0, 0.7087], ["Se", "4b", 0.3644, 0.2721, 0.2451]], "relaxed_in": "r²SCAN+rVV10", "starting_structure": "a calculated one from the Open Quantum Materials Database"}, "values": {"powder_d_pm_per_V": null, "largest_d_with_pump_and_harmonic_polarised_alike_pm_per_V": null}, "ground_state": {"method": "r²SCAN+rVV10", "program": "dft", "energy_above_hull_meV_per_atom": 40, "magnetic_order": "none"}, "notes_on_the_results": {"notes": ["This run failed a check, so its figures are only in these notes, as calculated, and aren't given as values. In r²SCAN+rVV10 the gap is only 0.18 eV, under our limit of 0.3 eV, below which a response of third order may be far off. In r²SCAN+rVV10 the least direct gap is only 0.18 eV, under our limit of 0.7 eV, below which a response of third order depends strongly on the gap, and may not be converged.", "d = χ⁽²⁾/2 in pm/V, with x along a, y along b and z normal to both: d₁₂ = −238, d₃₁ = +191, d₃₃ = +92.6, d₁₁ = +87.7, d₁₃ = +78.8, d₃₂ = +39.3, and symmetry gives the rest.", "Kurtz and Perry's root mean square over orientations, as for a powder, is 212 pm/V. With the pump and its harmonic polarised alike, d reaches 355 pm/V, at θ = 50° from z and φ = 0° from x.", "The electrons' refractive index at low frequency is 3.064 for light polarised at θ = 69° from z and φ = 180° from x; 3.178 at θ = 21° from z and φ = 0° from x; 3.216 along b (x lies along a, and z is normal to a and b). Miller's ratio, the powder's d over the cube of the mean susceptibility of 8.94, is 0.296 pm/V. The run bounds its own numerical error at 1.67 pm/V in an entry of d."]}, "run_times": {"this_property": ["r²SCAN DFPT Raman tensors and χ⁽²⁾ with their ground state (8 atoms, 48 k-points, 384-point k-mesh for the density and further k-points of its own for the field's response): 29 min on 16 vCPUs (AMD EPYC)."]}}